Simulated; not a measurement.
{"formula": "ThFeH6", "space_group": "R-3m", "property": "band gap", "method": {"name": "HSE06, without phonons or spin–orbit coupling, but for the values that name the coupling", "program": "dft", "known_error": "In our tests on eight compounds of Cr, Fe, Co or Ni without moments, HSE06's gap was always wider than the measured one, by 0.5 to 2.3 eV, about as much as it lay above plain r²SCAN's."}, "notes": ["If this gap lies between the filled and the empty d levels of Fe, HSE06 may overstate it, since in pyrite it sets such levels over 1 eV farther apart than GW does (Zhang and Jiang, 2021, Front. Chem. 9, 747972).", "HSE06's band edges were sought on its k-mesh, at points where the ground state's bands lie at or near their edges, and where its own levels pointed to a narrower gap. So a place that symmetry doesn't fix is usually taken from those bands, and is only rough.", "The change that spin–orbit coupling makes to the gap is from HSE06 made self-consistent with it.", "Coordinates of k are in the reciprocal axes of the conventional cell."], "values": {"band_gap_eV": 3.39, "gap_type": "indirect", "valence_top_at": "near k = (0.34, 0, 1.42)", "conduction_bottom_at": "near k = (0, 0.27, 0.16)", "least_direct_gap_eV": 3.58, "least_direct_gap_at": "near k = (0, 0.4, 0.8)", "band_gap_with_spin_orbit_eV": 3.39, "least_direct_gap_with_spin_orbit_eV": 3.57}, "structure": {"cell": {"a": 4.402, "c": 11.077}, "sites": [["Th", "3a", 0, 0, 0], ["Fe", "3b", 0, 0, 0.5], ["H", "18h", 0.1618, 0.8382, 0.2417]], "relaxed_in": "r²SCAN", "starting_structure": "a calculated one from the Alexandria database"}, "ground_state": {"method": "r²SCAN", "program": "dft", "energy_above_hull_meV_per_atom": 0, "band_gap_eV": 1.85, "band_gap_with_spin_orbit_eV": 1.86, "magnetic_order": "none"}, "run_times": {"this_property": ["HSE06 single point with band energies, 2 runs (8 atoms): 4 s (4×4×4 k-mesh, bands at 3 k-points) and 10 s (5×5×5 k-mesh, bands at 6 k-points) on 16 vCPUs.", "HSE06+SOC single point with band energies (8 atoms, 4×4×4 k-mesh, bands at 3 k-points): 72 s on 16 vCPUs (Intel Xeon).", "Together these used 23 vCPU-minutes."]}}